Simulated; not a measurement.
{"formula": "Au4InSnBi2", "space_group": "Imma", "property": "Bader charges", "method": {"name": "r²SCAN, with Bader's analysis of the density", "program": "our DFT code", "known_error": "In our tests on over 100 crystals, our DFT code's and VASP's mean charges of an element differed by 0.01 e in the median, and by about 0.3 e at most, in perchlorates, where our DFT code's match a calculation with all the electrons."}, "notes": ["A Bader charge is not an oxidation state: in a salt it's usually smaller, and in an alloy it also counts how the atoms share the space.", "Our own script averages the atoms' charges, and gives any maximum of the density on a bond between two like atoms of a non-metal or metalloid to those atoms.", "Electrons between the atoms, as in an electride, count as an atom's unless the density has a maximum there.", "The values leave out spin–orbit coupling."], "values": {"mean_charges_e": {"Au": -0.69, "In": 0.77, "Sn": 0.78, "Bi": 0.61}, "mean_basin_volumes_Å3": {"Au": 25.9, "In": 19.1, "Sn": 20.3, "Bi": 25.1}}, "structure": {"cell": {"a": 8.037, "b": 8.307, "c": 11.573}, "sites": [["Au", "8h", 0, 0.011, 0.2438], ["Au", "8i", 0.2375, 0.25, 0.0051], ["In", "4c", 0.25, 0.25, 0.25], ["Sn", "4a", 0, 0, 0], ["Bi", "4b", 0, 0, 0.5], ["Bi", "4d", 0.25, 0.25, 0.75]], "relaxed_in": "r²SCAN", "starting_structure": "a calculated one from the Alexandria database"}, "ground_state": {"method": "r²SCAN", "program": "our DFT code", "energy_above_hull_meV_per_atom": 55, "magnetic_order": "none"}, "run_times": {"this_property": ["Our DFT code, r²SCAN single point with Bader charges (16 atoms, 6×6×6 k-mesh): 23 s on 16 vCPUs (Intel Xeon)."]}}